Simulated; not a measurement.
{"formula": "AgAl3As2Se2", "space_group": "P-4m2", "property": "surface energy and band edges", "of": {"face": "(1 1 4)", "termination": "AgAl3As2Se2, with AgAl3As2Se2 at 2.05 Å beneath it as cut"}, "method": {"name": "r²SCAN on a slab, with HSE06 for the band edges that are marked so", "program": "dft", "known_error": "In our tests on ten faces, ionisation energies were on average 0.4 eV off in HSE06 and 0.8 in r²SCAN, and up to 1.1 and 1.7 too low (MgO), and seven faces' affinities 0.3 and 0.4 eV off on average, and up to 0.9 and 1.2; the surface energy is untested."}, "notes": ["The band edges are the crystal's own, and leave out the face's states in the gap.", "The cut breaks 4.3 Al–As (2.45 Å), 2.2 Ag–Se (2.65 Å) and 2.2 Al–Se (2.43 Å) bonds per nm², for the two new faces together.", "The slab is bare and stoichiometric. A learned potential (PET-OMat) chose its cut and starting positions, from which r²SCAN relaxed it, with its middle held. A reconstruction may have been missed.", "The remaining notes are on the crystal's structure and ground state.", "r²SCAN puts Cu's and Ag's filled d levels too high, so such a compound's gap is typically 0.6 to 1.1 eV too narrow, and can close."], "structure": {"cell": {"a": 3.989, "c": 11.963}, "sites": [["Ag", "1a", 0, 0, 0], ["Al", "1d", 0, 0, 0.5], ["Al", "2f", 0.5, 0.5, 0.2622], ["As", "2g", 0, 0.5, 0.3806], ["Se", "2g", 0, 0.5, 0.8536]], "relaxed_in": "r²SCAN", "starting_structure": "a calculated one, made by putting other elements into a structure from the Materials Project or the Crystallography Open Database and relaxing it with the learned potential PET-OMat", "slab": {"atoms": 64, "thickness_A": 16.4, "surface_cell": {"a": 5.64, "b": 16.44, "gamma": 90.0}}}, "values": {"surface_energy_J_per_m2": 0.61, "ionisation_energy_eV": 5.47, "electron_affinity_eV": 3.81, "ionisation_energy_hse06_eV": 5.77, "electron_affinity_hse06_eV": 3.71, "gap_at_face_eV": 1.36, "empty_surface_states_below_conduction_bottom_eV": 0.29, "tensile_surface_stress_averaged_over_directions_N_per_m": 0.5, "outer_atoms_move_out_from_slab_middle_A": {"Se": {"least": 0.08, "greatest": 0.35}, "Al": {"least": -0.59, "greatest": -0.47}, "As": 0.2, "Ag": -0.52}}, "ground_state": {"method": "r²SCAN", "program": "dft", "energy_above_hull_meV_per_atom": 18, "magnetic_order": "none"}, "notes_on_the_results": {"notes": ["Relaxing forms new Ag–Ag bonds of 2.94 Å."]}, "run_times": {"this_property": ["The learned potential PET-OMat, first guess at the structure, which DFT may not use (8 atoms): 8 s on 4 vCPUs (AMD EPYC).", "The learned potential PET-OMat, screening and relaxations of candidate slabs, 2 runs (at most 128 atoms): 37 s (1 face) and 6.2 min (14 faces) on 16 vCPUs (AMD EPYC).", "r²SCAN relaxation in a fixed cell (16 atoms, 9 k-points, cell with vacuum, 4 steps): 25 s on 4 vCPUs (AMD EPYC).", "r²SCAN relaxation in a fixed cell, 3 runs (cell with vacuum): from 17 s (32 atoms, 9 k-points, 5 steps) to 54 s (64 atoms, 3 k-points, 6 steps) on 16 vCPUs (AMD EPYC), summing to 1.7 min.", "r²SCAN single point, 6 runs: from 12 s (16 atoms, 9 k-points, cell with vacuum) to 48 s (32 atoms, 16 k-points, cell with vacuum) on 4 vCPUs (AMD EPYC), summing to 2.5 min.", "r²SCAN single point, 2 runs (8 k-points, cell with vacuum): 24 s (40 atoms) and 45 s (64 atoms) on 16 vCPUs (AMD EPYC).", "r²SCAN single point with band energies, 2 runs (cell with vacuum): 27 s (32 atoms, 16 k-points, bands at 17 k-points) and 2.5 min (64 atoms, 8 k-points, bands at 18 k-points) on 16 vCPUs (AMD EPYC).", "r²SCAN single point with band energies, 2 runs (8 atoms, bands at 1 k-point): 8 s (50 k-points) and 8 s (36 k-points) on 4 vCPUs (AMD EPYC).", "HSE06 single point with band energies (8 atoms, 50 k-points, bands at 2 k-points): 16 s on 16 vCPUs (AMD EPYC).", "HSE06 single point, 2 runs (cell with vacuum): 83 s (16 atoms, 9 k-points) and 27 min (40 atoms, 3 k-points) on 16 vCPUs (AMD EPYC).", "Together these used 11 vCPU-hours.", "These runs were for 2 cuts of its faces together."]}}